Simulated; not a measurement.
{"formula": "KTlZnF4", "space_group": "I4mm", "property": "effective masses", "method": {"name": "r²SCAN without spin–orbit coupling or phonons, as the bare bands' conductivity masses, averaged over each edge's carriers at 300 K", "program": "The DFT code and BoltzTraP2 26.3.1", "known_error": "Without spin–orbit coupling, masses in compounds of Tl, Pb, Bi, Po or At can be far off, and in our tests on two lead chalcogenides were about four times the measured ones or more."}, "notes": ["A carrier's mass is the harmonic mean over directions.", "The distance to the next band is the least at one k-point, among the states within 0.1 eV of the edge.", "Spin–orbit coupling on its heavy atoms can change the masses markedly.", "Values are capped at 50 mₑ. A heavier mass is only rough, and the interpolation's noise can make it far too light.", "Coordinates of k are in the reciprocal axes of the conventional cell.", "The remaining notes are on the crystal's structure and ground state.", "Without spin–orbit coupling, the gap in r²SCAN of a halide of Tl or Pb is typically about 10% too narrow.", "With spin–orbit coupling a gap in r²SCAN is usually too narrow, so it needn't be nearer the real one than the gap without."], "structure": {"cell": {"a": 4.083, "c": 13.443}, "sites": [["K", "2a", 0, 0, 0], ["Tl", "2a", 0, 0, 0.2941], ["Zn", "2a", 0, 0, 0.6449], ["F", "2a", 0, 0, 0.496], ["F", "2a", 0, 0, 0.7952], ["F", "4b", 0, 0.5, 0.1421]], "relaxed_in": "r²SCAN", "starting_structure": "a calculated one from the Alexandria database"}, "values": {"electron_mass_mₑ": 0.67, "electron_masses_by_direction_mₑ": {"in the ab plane": 0.45, "along c": 48}, "electron_density_of_states_mass_mₑ": 3.2, "effective_density_of_conduction_states_at_300_K_per_cm3": 1.5e+20, "conduction_bottom_at": "zone-boundary point k = (0.5, 0, 0.5)", "distance_to_the_next_conduction_band_eV": 1.57, "hole_mass_mₑ": 1.6, "hole_masses_by_direction_mₑ": {"in the ab plane": 1.1, "along c": "over 50"}, "hole_density_of_states_mass_mₑ": 5.8, "effective_density_of_valence_states_at_300_K_per_cm3": 3.5e+20, "valence_top_at": "near k = (0.49, 0, 0.01)", "distance_to_the_next_valence_band_eV": 0.69}, "ground_state": {"method": "r²SCAN", "program": "dft", "energy_above_hull_meV_per_atom": 21, "magnetic_order": "none"}, "notes_on_the_results": {"notes": ["The valence band comes within 0.02 eV of its top at the zone-boundary point k = (0.5, 0, 0.5) too.", "Holes, whose edge lies at a point near k = (0.49, 0, 0.01): 1.06 mₑ in the ab plane and 96 along c, with a harmonic mean of 1.58. Their band comes within 0.02 eV of that edge at the zone-boundary point k = (0.5, 0, 0.5), where the gap counts as direct. Their density-of-states mass, with all bands and valleys, is 5.78 mₑ. At the edge's own wavevector, the next band lies 0.81 eV lower. Among the states within 0.1 eV of the edge, that vertical distance falls to about 0.69 eV."]}, "run_times": {"this_property": ["r²SCAN single point with band energies, 5 runs (7 atoms, 100 k-points): from 4 s (bands at 1 k-point) to 20 s (bands at 169 k-points) on 4 vCPUs (AMD EPYC), summing to 66 s.", "r²SCAN single point with band energies, 2 runs (7 atoms, 100 k-points, bands at 320 k-points): 12 to 16 s each on 16 vCPUs (Intel Xeon).", "BoltzTraP2, band interpolation and Boltzmann transport (7 atoms, 3 bands, 710 irreducible k-points): 27 s on 4 vCPUs (AMD EPYC).", "Together these used 14 vCPU-minutes."]}}